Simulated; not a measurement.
{"property": "capture of carriers at a defect's level", "host": "Hf₀.₅Zr₀.₅O₂ in hafnia's polar orthorhombic form, with Hf and Zr in alternate (001) planes", "formula": "HfZrO4", "space_group": "Pc", "defect": "C on a site of O", "symbol": "C_O", "level": "(+3/+2)", "series": ["Capture at the levels of C_O in Hf₀.₅Zr₀.₅O₂ in hafnia's polar orthorhombic form, with Hf and Zr in alternate (001) planes", "Capture at the (+3/+2) level of C_O in Hf₀.₅Zr₀.₅O₂ in hafnia's polar orthorhombic form, with Hf and Zr in alternate (001) planes, alone and with a neighbouring defect", "Capture at the (+3/+2) level of defects on a site of O in Hf₀.₅Zr₀.₅O₂ in hafnia's polar orthorhombic form, with Hf and Zr in alternate (001) planes", "Capture at the (+3/+2) level of C on an anion's site, in several hosts"], "method": "Every value is calculated by DFT, and not measured, in our plane-wave PAW DFT code. Each is under its method's name: the screened hybrid HSE06; DD-r²SCAN, which is r²SCAN with a share of 1/ε∞ = 0.205 of unscreened exact exchange; the middle-range hybrid HISS; or plain r²SCAN, whose gap is too narrow. The cell has 144 sites, on r²SCAN's lattice, with one mean-value k-point and smooth cutoffs centred on 510 eV (HSE06 and HISS) and 540 eV (DD-r²SCAN and r²SCAN). Each charge's start came from a search of many sites, shapes and spins in r²SCAN and HSE06, on an earlier build. HSE06 relaxed those starts. To find two states that a downhill path joins, one charge's structure is then given the other charge and relaxed. Each method relaxed both states at those spins, and followed each along the line through the minima, with closed shells kept unpolarised. Lower electronic states were searched for at both minima's structures, and not at the other points. The points take a looser SCF tolerance than the default, which moved a test's energy by under 0.2 meV. Where the carrier leaves its orbital on the defect, the difference of the two curves is extended as a straight line. Levels have Kumagai and Oba's correction (Phys. Rev. B 89, 195205), and count from that method's own band edges. The ions beyond the cell are added, as a second vibration that a point charge displaces, to the relaxation energies, Huang–Rhys factors, light, barriers and cross-sections. Cross-sections follow Alkauskas, Yan and Van de Walle (Phys. Rev. B 90, 075202), on each method's anharmonic curves. All take HSE06's electron–phonon coupling with the bands within 26 meV of the edge, uncorrected for the cell's charge, and a point charge's Sommerfeld factor at HSE06's harmonic mean mass. That analysis is by our own code. There is no spin–orbit coupling, dispersion term, vibrational entropy or narrowing of the gap by vibrations.", "lab_check": {"result": "This kind missed most of the marks that were set before it was compared with measurements. Only its levels passed. The figures are HSE06's, mostly for Si, Ge and GaN, and no gate oxide or silicon nitride was checked.", "levels": "Passed in HSE06 and DD-r²SCAN, and missed in the other two. 55 of 57 were found, and missed by 0.13 eV on average (10% of the gap), and by up to 0.67. DD-r²SCAN's missed by 0.13, HISS's by 0.18 and r²SCAN's by 0.28. Differences within a host missed by 0.14 eV, which is 90% of their mean size, though those over 0.2 eV had the right sign in 93% of pairs. The only three in oxides (Ga₂O₃ and ZnO) were all about 0.4 eV too shallow (34 to 71% of their depth). HSE06's gaps of GaN and AlN are 8% too narrow, and the other hybrids' 5 to 16% too wide. Oxides' gaps may be further off.", "relaxation_energies": "Missed. 20 were too large by 0.17 eV on average (53% of the measured mean), as an offset and not a factor, and the other hybrids' were larger still. In GaN about 0.07 eV of that comes from how the measured ones are defined. Changes within a host were good to 28%, and those over 0.1 eV had the right sign in 96% of pairs. Ten phonon energies were 37% too low, largely as they leave out the ions beyond the cell.", "light": "Missed. All 16 energies were too low, by 0.45 eV on average (17%; DD-r²SCAN's missed by 12% and HISS's by 11%) and by up to 1.3 in ZnO, though changes over 0.2 eV within a host all had the right sign. Ten widths in GaN were within 11% on average, but their order was unreliable.", "cross_sections": "Missed badly. 30 of 44 got a value. The 16 that release under three times their relaxation energy were off by a median factor of 10, and by up to 10⁵. The other 14 were off by a median factor of about 6,000, and by up to 10¹⁰ or more, nearly all too low, as were all 7 at attractive centres.", "barriers": "Missed. The cross-sections' own had a value for only 11, which missed by 0.02 eV on average, or as much as their size. Of the 16 classical barriers on the curves, 8 were under 0.1 eV, and the rest were 0.12 to 2.3 eV. So a high barrier or a small cross-section here doesn't show that the real capture is slow."}, "known_error": "A random sample, of 69 levels of 25 defects, was repeated in HSE06 in a cell about twice as large, at one k-point. In gaps over 2 eV the levels moved by 0.3% of the gap on average, the relaxation energies by 1.5% of their mean and the barriers by 5% of theirs. In narrower gaps those were 1.3%, 7% and 27%, the last mostly in a few cases. Cross-sections typically moved under twofold, but at worst by over 10⁵ (in Ge). By the later, fuller set of those repeats, about one in nine distances between the minima, and one in seven Huang–Rhys factors, moved by 10% or more. Searching 26 crossings in all coordinates changed their barriers by about 20% of their mean, and lowered 5 by over 0.1 eV. In a small cell, VASP's HSE06 repeated 172 sums of the two relaxation energies to 0.3% of their mean in the wider gaps, and to 0.5% in the narrower. In one more it ended in another electronic state, and was 55% higher. A barrier that rests on an extended curve is rough. Searching 61 defects again, with three times the random moves, found a lower state at 7 of their 183 stable charges (4%).", "definitions": "Q is the mass-weighted distance along the straight line from the higher charge's minimum (x = 0) to the lower's (x = 1). A charge's relaxation energy is its energy at the other's structure above its own minimum. Its phonon energy is from the cell's curvature along Q about that minimum, and its Huang–Rhys factor counts the phonons in its relaxation. A barrier on the curves is the least classical energy at which the two states meet, with the carrier at its band's edge. Tunnelling or a crossing off the line can make a real activation energy far lower, and a repulsive centre's field adds to it. Marcus's is (released − λ)²/4λ, for the mean relaxation energy λ, where the two are within twofold. A capture is inverted if it releases more than the final charge's relaxation energy. Light's energies are vertical ones, between the level and that band's edge. They're given where they lie in the gap and both charges keep the carrier on the defect, and don't show that it glows. A width is at half height, for a Gaussian. It takes one vibration along the line for all those in the cell, and so is narrower than they would give wherever soft and stiff ones both take part. A cross-section is for direct capture by many phonons alone, into one final structure, and is the coefficient over √(3kT/m), with the density-of-states mass. It leaves out capture through excited or hydrogen-like states, other vibrations, Auger capture and light, so a real one can be far larger. The carrier is taken to be in its band, though many oxides trap holes by themselves. A host's atom between the sites, with an empty site beside it, has sometimes just swung aside by about 1 Å, with its bonds whole. A small v is a vacancy.", "notes_with_values_in_HSE06_unless_they_name_another_method": ["In this host HSE06 traps a hole with no defect, about 0.35 eV from its band's edge. So a defect binds one only by as much as its level is deeper than that."], "band_gap_eV": {"HSE06": 5.62, "DD-r²SCAN": 6.33, "HISS": 6.49, "r²SCAN": 4.47}, "level_above_valence_band_eV": {"HSE06": 2.96, "DD-r²SCAN": 3.37, "HISS": 3.59, "r²SCAN": 2.16}, "distance_between_the_minima_u½Å": {"HSE06": 3.12, "DD-r²SCAN": 2.93, "HISS": 2.88, "r²SCAN": 3.14}, "longest_move_of_an_atom_Å": {"HSE06": 0.18, "DD-r²SCAN": 0.17, "HISS": 0.16, "r²SCAN": 0.18}, "part_of_each_relaxation_energy_from_ions_beyond_the_cell_eV": 0.29, "states": [{"charge": 3, "net_spin_μB": 1, "structure_in_HSE06": "One C lies between the sites, with 2 O at 1.38 Å, 1 Hf at 2.26 Å and 2 Zr at 2.32 to 2.73 Å. A 4-fold site of O is empty, 1.59 Å from the C. Of the host's other atoms, these have drawn together: Zr–O from 3.23 to 2.54 Å.", "relaxation_energy_eV": {"HSE06": 1.16, "DD-r²SCAN": 1.2, "HISS": 1.25, "r²SCAN": 1.1}, "phonon_energy_meV": {"HSE06": 28, "DD-r²SCAN": 31, "HISS": 32, "r²SCAN": 27}, "Huang_Rhys_factor": {"HSE06": 34.0, "DD-r²SCAN": 33.0, "HISS": 34.0, "r²SCAN": 33.0}}, {"charge": 2, "net_spin_μB": 0, "structure_in_HSE06": "One C lies between the sites, with 2 O at 1.46 to 1.48 Å, 1 Hf at 2.18 Å and 2 Zr at 2.21 to 2.79 Å. A 4-fold site of O is empty, 1.42 Å from the C.", "relaxation_energy_eV": {"HSE06": 1.09, "DD-r²SCAN": 1.13, "HISS": 1.18, "r²SCAN": 1.03}, "phonon_energy_meV": {"HSE06": 27, "DD-r²SCAN": 29, "HISS": 30, "r²SCAN": 25}, "Huang_Rhys_factor": {"HSE06": 34.0, "DD-r²SCAN": 33.0, "HISS": 33.0, "r²SCAN": 33.0}}], "electron_capture": {"reaction": "C_O(+3) + e⁻ → C_O(+2)", "centre": "attractive", "energy_released_eV": {"HSE06": 2.66, "DD-r²SCAN": 2.96, "HISS": 2.91, "r²SCAN": 2.3}, "Marcus's_barrier_eV": {"HSE06": 0.52, "DD-r²SCAN": 0.7, "HISS": 0.59, "r²SCAN": 0.36}, "emitted_light_eV": {"HSE06": 1.57, "DD-r²SCAN": 1.83, "HISS": 1.72, "r²SCAN": 1.27}, "its_width_at_0_K_eV": {"HSE06": 0.49, "DD-r²SCAN": 0.5, "HISS": 0.52, "r²SCAN": 0.47}, "absorbed_light_that_frees_the_carrier_eV": {"HSE06": 3.83, "DD-r²SCAN": 4.15, "HISS": 4.15, "r²SCAN": 3.4}, "doubts_on_the_cross_section": "An attractive centre often captures much faster through its hydrogen-like states.", "direct_multiphonon_cross_section_at_300_K_cm²": {"HSE06": 9.7e-20, "DD-r²SCAN": 1.6e-21, "HISS": 2.3e-20, "r²SCAN": 6.4e-18}, "its_range_among_the_hybrids_in_decades": 1.8, "in_HSE06": {"coupling_eV_per_u½Å": 0.019, "coupling_taken_at": "C_O(+2)", "Sommerfeld_factor_at_300_K": 28.0, "coefficient_at_300_K_cm³_per_s": 8.4e-13, "cross_section_cm²": {"150 K": 1.8e-20, "450 K": 6.6e-19}, "its_activation_energy_near_300_K_eV": 0.1}}, "hole_capture": {"reaction": "C_O(+2) + h⁺ → C_O(+3)", "centre": "repulsive", "energy_released_eV": {"HSE06": 2.96, "DD-r²SCAN": 3.37, "HISS": 3.59, "r²SCAN": 2.16}, "Marcus's_barrier_eV": {"HSE06": 0.74, "DD-r²SCAN": 1.05, "HISS": 1.16, "r²SCAN": 0.28}, "emitted_light_eV": {"HSE06": 1.79, "DD-r²SCAN": 2.18, "HISS": 2.34, "r²SCAN": 1.06}, "its_width_at_0_K_eV": {"HSE06": 0.51, "DD-r²SCAN": 0.53, "HISS": 0.54, "r²SCAN": 0.5}, "absorbed_light_that_frees_the_carrier_eV": {"HSE06": 4.05, "DD-r²SCAN": 4.5, "HISS": 4.77, "r²SCAN": 3.19}, "direct_multiphonon_cross_section_at_300_K_cm²": {"HSE06": "under 1e-24", "DD-r²SCAN": "under 1e-24", "HISS": "under 1e-24", "r²SCAN": 1.6e-20}, "in_HSE06": {"coupling_eV_per_u½Å": 0.027, "coupling_taken_at": "C_O(+3)", "Sommerfeld_factor_at_300_K": 0.00048}}, "agreement_between_methods": {"the_level_lies": {"in the gap's upper half": "HSE06, DD-r²SCAN and HISS", "in the gap's lower half": "r²SCAN"}, "the_lower_barrier_on_the_curves_is": {"neither, within 0.05 eV or both too high": "HSE06", "the electron's": "DD-r²SCAN and HISS", "the hole's": "r²SCAN"}, "the_electron's_capture_is": {"inverted": "HSE06, DD-r²SCAN, HISS and r²SCAN"}, "the_hole's_capture_is": {"inverted": "HSE06, DD-r²SCAN, HISS and r²SCAN"}, "range_of_λ_among_the_hybrids_as_percent_of_its_mean": 8}, "atoms_in_HSE06": {"orbital_that_takes_the_carrier": "By Löwdin's projections at x = 0.5 and one k-point, which can make like atoms differ, it has 45% on C1 (mostly p), 14% on Zr1 (mostly d), 12% on Hf1 (mostly d), 7% on O2 (mostly p) and 6% on O1 (mostly p), and 1% on the half of the atoms that is furthest from the defect.", "bonds_and_near_distances_that_change_most_Å_from_+3_to_+2": ["Zr2–O10 2.539 → 2.885", "Zr1–O9 3.135 → 3.000", "Zr4–O2 2.486 → 2.368", "Zr2–O7 2.458 → 2.346", "Zr1–C1 2.316 → 2.212", "O2–C1 1.379 → 1.477"], "columns": "atom | place at x = 0, in Å from the defect's middle | move to x = 1, in Å | moments at x = 0 and 1, in μB | Bader charges likewise", "nearest_atoms": ["C1 | 0.14 0.76 0.18 | -0.01 -0.17 -0.02 | 0.43 0.00 | 0.54 0.00", "O1 | -0.74 1.82 0.28 | 0.00 -0.05 -0.10 | 0.10 0.00 | -1.31 -1.27", "O2 | 1.42 1.22 0.40 | 0.05 -0.07 0.04 | 0.10 0.00 | -1.29 -1.26", "Hf1 | 1.33 0.22 -1.66 | -0.03 0.05 0.01 | 0.11 0.00 | 2.67 2.63", "Zr1 | -1.82 0.20 1.28 | 0.08 0.04 0.02 | 0.11 0.00 | 2.67 2.60", "Hf2 | -1.44 -2.25 -1.46 | -0.02 0.04 -0.02 | 0.00 0.00 | 2.76 2.75", "O3 | -0.74 -2.97 0.38 | -0.04 0.02 -0.02 | 0.00 0.00 | -1.39 -1.39", "O4 | -0.33 -0.79 -2.55 | -0.01 0.01 -0.04 | 0.01 0.00 | -1.40 -1.40", "O5 | -2.62 -1.07 -0.15 | 0.01 0.03 0.00 | 0.00 0.00 | -1.39 -1.39", "O6 | -0.34 -0.88 2.35 | -0.01 -0.02 0.09 | 0.03 0.00 | -1.39 -1.39", "O7 | 2.39 -1.05 -0.21 | 0.00 -0.06 0.01 | 0.00 0.00 | -1.41 -1.40", "Zr2 | 1.08 -2.39 1.38 | -0.09 0.10 -0.11 | 0.00 0.00 | 2.73 2.74", "O8 | 0.35 1.93 -2.23 | 0.01 0.03 -0.03 | 0.01 0.00 | -1.36 -1.36", "Zr3 | 0.94 3.16 1.21 | -0.01 -0.09 -0.04 | 0.02 0.00 | 2.73 2.73", "O9 | 0.29 1.91 2.84 | -0.03 -0.04 -0.01 | 0.00 0.00 | -1.38 -1.38", "Zr4 | 3.56 0.19 1.12 | -0.04 0.00 -0.01 | 0.01 0.00 | 2.74 2.74", "O10 | 2.81 -3.66 2.74 | 0.11 -0.10 0.11 | 0.00 0.00 | -1.39 -1.39"]}, "curves_in_HSE06": {"columns": "x | Q in u½Å | the cell's energy in eV above its own minimum, of C_O(+3) | of C_O(+2). Brackets mark a point that the curve leaves out, as one charge's electrons are changing their state there or before it, and a dash one that wasn't obtained.", "points": ["-1.54 | -4.80 | 2.628 | (5.062)", "-1.16 | -3.62 | 1.420 | 3.720", "-0.78 | -2.43 | 0.615 | 2.543", "-0.39 | -1.22 | 0.149 | 1.556", "0.00 | 0.00 | 0.000 | 0.805", "0.25 | 0.78 | 0.057 | 0.454", "0.50 | 1.56 | 0.226 | 0.202", "0.75 | 2.34 | 0.500 | 0.051", "1.00 | 3.12 | 0.876 | 0.000", "1.42 | 4.41 | 1.719 | 0.142", "1.85 | 5.77 | 2.882 | 0.604", "2.29 | 7.13 | 4.320 | 1.404", "2.75 | 8.56 | (5.808) | 2.604"]}, "host_crystal": {"primitive_cell_Å": ["0.0000 5.0511 0.0000", "-0.0077 0.0000 5.0781", "5.2654 0.0000 -0.0080"], "supercell_matrix": [[-2, 1, -1], [1, -2, -1], [-1, -2, 1]], "nearest_image_Å": 12.5, "means_over_directions_in_r²SCAN": {"optical_permittivity": 4.88, "static_permittivity": 23.6, "mean_longitudinal_optical_phonon_meV": 83}, "masses_of_one_band_and_valley_in_HSE06": {"electron": {"density_of_states": 1.8, "harmonic_mean": 1.8}, "hole": {"density_of_states": 2.5, "harmonic_mean": 1.7}}}, "notes_on_the_results": {"notes_with_values_in_HSE06_unless_they_name_another_method": ["In C_O(+3), C has left its site.", "In C_O(+2), C has left its site."]}, "run_times": ["HSE06 relaxation and search for lower electronic states in our DFT code, 3 runs (144 atoms): 27 to 33 s each on one H100.", "HSE06 in our DFT code: both charges' relaxations, the points of both curves, and the searches for lower electronic states (144 atoms): 212 s on one H100.", "HSE06 relaxation of the perfect supercell, and band edges in the primitive cell, in our DFT code (144 atoms): 24 s on one H200.", "HSE06 electron–phonon couplings with the band edges in our DFT code (144 atoms): 133 s on one H100.", "DD-r²SCAN in our DFT code: both charges' relaxations, the points of both curves, and the searches for lower electronic states (144 atoms): 254 s on one H100.", "DD-r²SCAN relaxation of the perfect supercell, and band edges in the primitive cell, in our DFT code (144 atoms): 24 s on one H200.", "HISS in our DFT code: both charges' relaxations, the points of both curves, and the searches for lower electronic states (144 atoms): 268 s on one H100.", "HISS relaxation of the perfect supercell, and band edges in the primitive cell, in our DFT code (144 atoms): 34 s on one H200.", "r²SCAN in our DFT code: both charges' relaxations, the points of both curves, and the searches for lower electronic states (144 atoms): 1,002 s on 32 vCPUs (AMD EPYC 9755).", "r²SCAN relaxation of the perfect supercell, and band edges in the primitive cell, in our DFT code (144 atoms): 17 s on 32 vCPUs (AMD EPYC)."]}